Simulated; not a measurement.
{"material": "amorphous Ba₂Ga₂O₅ on GaN", "family": "amorphous insulators on GaN and silicon carbide", "design": {"channel": "GaN", "host": "Ga", "guest": "Ba", "share": 0.5, "nitrogen": 0}, "what": "one periodic stack of amorphous Ba₂Ga₂O₅ and GaN(0001), with two interfaces", "formula": "Ba24Ga144H18N120O69", "method": "Quenched from the melt with the learned potential PET-MAD, and partly relaxed in r²SCAN with the channel's inner planes held. The barriers use this stack's line-up, HSE06 edges for the channel, and dielectric-dependent PBE0 edges for the vibrating glass. The channel is two mirrored halves, whose backs are capped with hydrogen and face each other across a gap.", "check_against_measurements": {"summary": "Barriers for holes were compared with 18 photoemission values from three groups, mostly of simple oxides on GaN. A change of insulator within one group's values was 0.63 eV off, against 1.03 eV for predicting no change, but among the metal oxides alone it was hardly better than predicting no change. Barriers for electrons failed the same check (1.6 eV off, no better than no change), and oxynitrides, the interface's own dipole and the other properties are unchecked.", "properties": {"barrier for holes": {"bar": "missed, with an error in a change of 0.63 eV, where 0.5 was allowed and predicting no change gives 1.03", "least_change_taken_as_resolved": "0.65 eV"}}, "failed": {"barrier for electrons": "an error in a change of 1.63 eV, against a bar of 0.50 and 1.60 for predicting no change"}}, "known_limit": "Against 12 measured cases on GaN and SiC, ten of this method's conduction edges were within about 0.8 eV, as often high as low. MgO's was about 3 eV too low, and that of an oxide of Al and Ti 1.5 eV too high. So a change in the barrier for electrons between insulators was no better than predicting none.", "caveats": ["By our own rule, a cell is partly crystallised if its cations' strongest Bragg peak is over half a perfect crystal's. Glassy ones have 0.15 to 0.4 of it, and some lie between.", "The hybrid's gaps of these glasses can miss those of real films by about 2 eV either way. Silica's is 9.9 eV against a measured 8.9 (Afanas'ev and Stesmans, 2000), and MgO's barriers on GaN are 2.3 eV for holes and 0.1 for electrons, against a measured 1.2 and 2.8 (Supardan and colleagues, 2019)."], "against_photoemission": "This very pair wasn't compared. In the check's Ga₂O₃ on GaN, the insulator's conduction edge over the channel's valence edge is 0.38 eV below one group's measured value, and the barrier for holes is within 0.1 eV of one group's measured value. This design may miss by another amount.", "quench_ps": 13.8, "partly_crystallised": false, "strongest_bragg_peak_of_the_cations": 0.185, "barriers_ev": {"electrons": 1.515, "holes": 0.449}, "r2scan_gap_at_one_k_point_ev": 1.535, "largest_force_left_ev_angstrom": 0.155, "structure_from_learned_potential": {"lattice_angstrom": [[9.567, 5.524, 0.0], [-9.567, 5.524, 0.0], [0.0, 0.0, 50.293]], "sites_fractional": [["Ga", 0.0016, 0.4987, 0.5555], ["Ga", 0.1677, 0.8333, 0.5564], ["Ga", 0.0029, 0.9982, 0.5589], ["Ga", 0.1647, 0.3319, 0.5502], ["Ga", 0.3347, 0.668, 0.5579], ["Ga", 0.3392, 0.166, 0.557], ["Ga", 0.4992, 0.4961, 0.5587], ["Ga", 0.6706, 0.8333, 0.5568], ["Ga", 0.5004, 0.9997, 0.5579], ["Ga", 0.6689, 0.3323, 0.5581], ["Ga", 0.8324, 0.6629, 0.5607], ["Ga", 0.8345, 0.165, 0.5585], ["N", 0.1702, 0.6675, 0.5443], ["N", 0.335, 0.9977, 0.5441], ["N", 0.1692, 0.1658, 0.5451], ["N", 0.3336, 0.5006, 0.5456], ["N", 0.5017, 0.8325, 0.5454], ["N", 0.5025, 0.3329, 0.5445], ["N", 0.6665, 0.6643, 0.5458], ["N", 0.8372, 0.0001, 0.545], ["N", 0.6678, 0.1645, 0.5457], ["N", 0.8352, 0.5004, 0.5449], ["N", 0.9983, 0.83, 0.546], ["N", 0.9973, 0.3291, 0.5435], ["Ga", 0.1675, 0.6672, 0.5058], ["Ga", 0.3339, 0.9994, 0.5058], ["Ga", 0.1667, 0.1641, 0.5055], ["Ga", 0.3359, 0.5024, 0.5056], ["Ga", 0.5005, 0.8338, 0.5063], ["Ga", 0.5008, 0.3335, 0.5062], ["Ga", 0.6675, 0.6664, 0.5068], ["Ga", 0.8341, 0.0003, 0.5064], ["Ga", 0.6667, 0.1666, 0.5066], ["Ga", 0.8328, 0.5006, 0.5064], ["Ga", 0.9987, 0.832, 0.5068], ["Ga", 0.9975, 0.3324, 0.5048], ["N", 0.0, 0.5, 0.4935], ["N", 0.1667, 0.8333, 0.4935], ["N", 0.0, 0.0, 0.4935], ["N", 0.1667, 0.3333, 0.4935], ["N", 0.3333, 0.6667, 0.4935], ["N", 0.3333, 0.1667, 0.4935], ["N", 0.5, 0.5, 0.4935], ["N", 0.6667, 0.8333, 0.4935], ["N", 0.5, 0.0, 0.4935], ["N", 0.6667, 0.3333, 0.4935], ["N", 0.8333, 0.6667, 0.4935], ["N", 0.8333, 0.1667, 0.4935], ["Ga", 0.0, 0.5, 0.4546], ["Ga", 0.1667, 0.8333, 0.4546], ["Ga", 0.0, 0.0, 0.4546], ["Ga", 0.1667, 0.3333, 0.4546], ["Ga", 0.3333, 0.6667, 0.4546], ["Ga", 0.3333, 0.1667, 0.4546], ["Ga", 0.5, 0.5, 0.4546], ["Ga", 0.6667, 0.8333, 0.4546], ["Ga", 0.5, 0.0, 0.4546], ["Ga", 0.6667, 0.3333, 0.4546], ["Ga", 0.8333, 0.6667, 0.4546], ["Ga", 0.8333, 0.1667, 0.4546], ["N", 0.1667, 0.6667, 0.4419], ["N", 0.3333, 1.0, 0.4419], ["N", 0.1667, 0.1667, 0.4419], ["N", 0.3333, 0.5, 0.4419], ["N", 0.5, 0.8333, 0.4419], ["N", 0.5, 0.3333, 0.4419], ["N", 0.6667, 0.6667, 0.4419], ["N", 0.8333, 1.0, 0.4419], ["N", 0.6667, 0.1667, 0.4419], ["N", 0.8333, 0.5, 0.4419], ["N", 0.0, 0.8333, 0.4419], ["N", 1.0, 0.3333, 0.4419], ["Ga", 0.1667, 0.6667, 0.403], ["Ga", 0.3333, 1.0, 0.403], ["Ga", 0.1667, 0.1667, 0.403], ["Ga", 0.3333, 0.5, 0.403], ["Ga", 0.5, 0.8333, 0.403], ["Ga", 0.5, 0.3333, 0.403], ["Ga", 0.6667, 0.6667, 0.403], ["Ga", 0.8333, 1.0, 0.403], ["Ga", 0.6667, 0.1667, 0.403], ["Ga", 0.8333, 0.5, 0.403], ["Ga", 0.0, 0.8333, 0.403], ["Ga", 1.0, 0.3333, 0.403], ["N", 0.0, 0.5, 0.3902], ["N", 0.1667, 0.8333, 0.3902], ["N", 0.0, 0.0, 0.3902], ["N", 0.1667, 0.3333, 0.3902], ["N", 0.3333, 0.6667, 0.3902], ["N", 0.3333, 0.1667, 0.3902], ["N", 0.5, 0.5, 0.3902], ["N", 0.6667, 0.8333, 0.3902], ["N", 0.5, 0.0, 0.3902], ["N", 0.6667, 0.3333, 0.3902], ["N", 0.8333, 0.6667, 0.3902], ["N", 0.8333, 0.1667, 0.3902], ["Ga", 0.0, 0.5, 0.3513], ["Ga", 0.1667, 0.8333, 0.3513], ["Ga", 0.0, 0.0, 0.3513], ["Ga", 0.1667, 0.3333, 0.3513], ["Ga", 0.3333, 0.6667, 0.3513], ["Ga", 0.3333, 0.1667, 0.3513], ["Ga", 0.5, 0.5, 0.3513], ["Ga", 0.6667, 0.8333, 0.3513], ["Ga", 0.5, 0.0, 0.3513], ["Ga", 0.6667, 0.3333, 0.3513], ["Ga", 0.8333, 0.6667, 0.3513], ["Ga", 0.8333, 0.1667, 0.3513], ["N", 0.1667, 0.6667, 0.3386], ["N", 0.3333, 1.0, 0.3386], ["N", 0.1667, 0.1667, 0.3386], ["N", 0.3333, 0.5, 0.3386], ["N", 0.5, 0.8333, 0.3386], ["N", 0.5, 0.3333, 0.3386], ["N", 0.6667, 0.6667, 0.3386], ["N", 0.8333, 1.0, 0.3386], ["N", 0.6667, 0.1667, 0.3386], ["N", 0.8333, 0.5, 0.3386], ["N", 0.0, 0.8333, 0.3386], ["N", 1.0, 0.3333, 0.3386], ["H", 0.3333, 1.0, 0.3183], ["H", 0.1667, 0.1667, 0.3183], ["H", 0.3333, 0.5, 0.3183], ["H", 0.5, 0.8333, 0.3183], ["H", 0.6667, 0.6667, 0.3183], ["H", 0.6667, 0.1667, 0.3183], ["H", 0.8333, 0.5, 0.3183], ["H", 0.0, 0.8333, 0.3183], ["H", 1.0, 0.3333, 0.3183], ["Ga", 0.9985, 0.4991, 0.9981], ["Ga", 0.1869, 0.8375, 0.9999], ["Ga", 0.0061, 0.0005, 0.0003], ["Ga", 0.1601, 0.3359, 0.0015], ["Ga", 0.3328, 0.6647, 0.0058], ["Ga", 0.3346, 0.1707, 0.0013], ["Ga", 0.501, 0.4994, 0.9987], ["Ga", 0.6696, 0.8316, 0.0007], ["Ga", 0.478, 0.9801, 0.0027], ["Ga", 0.6671, 0.3328, 0.9991], ["Ga", 0.8334, 0.6649, 0.9969], ["Ga", 0.8287, 0.1619, 0.9987], ["N", 0.1649, 0.6624, 0.0132], ["N", 0.3311, 0.0063, 0.0158], ["N", 0.1668, 0.171, 0.013], ["N", 0.3348, 0.4991, 0.0137], ["N", 0.5017, 0.8286, 0.0141], ["N", 0.5028, 0.3359, 0.0126], ["N", 0.6683, 0.6646, 0.0122], ["N", 0.8373, 0.9994, 0.0127], ["N", 0.6554, 0.1546, 0.0107], ["N", 0.8334, 0.4997, 0.0122], ["N", 0.0085, 0.8309, 0.01], ["N", 0.99, 0.3309, 0.0128], ["Ga", 0.1645, 0.6656, 0.0523], ["Ga", 0.3327, 0.0009, 0.0533], ["Ga", 0.1666, 0.1669, 0.0518], ["Ga", 0.3343, 0.4988, 0.0524], ["Ga", 0.5017, 0.8336, 0.053], ["Ga", 0.501, 0.334, 0.0513], ["Ga", 0.6672, 0.6657, 0.051], ["Ga", 0.8344, 0.0007, 0.0514], ["Ga", 0.6658, 0.166, 0.0508], ["Ga", 0.8335, 0.5004, 0.0508], ["Ga", 0.0006, 0.8322, 0.0505], ["Ga", 0.998, 0.3333, 0.0514], ["N", 0.0, 0.5, 0.0644], ["N", 0.1667, 0.8333, 0.0644], ["N", 0.0, 0.0, 0.0644], ["N", 0.1667, 0.3333, 0.0644], ["N", 0.3333, 0.6667, 0.0644], ["N", 0.3333, 0.1667, 0.0644], ["N", 0.5, 0.5, 0.0644], ["N", 0.6667, 0.8333, 0.0644], ["N", 0.5, 0.0, 0.0644], ["N", 0.6667, 0.3333, 0.0644], ["N", 0.8333, 0.6667, 0.0644], ["N", 0.8333, 0.1667, 0.0644], ["Ga", 0.0, 0.5, 0.1033], ["Ga", 0.1667, 0.8333, 0.1033], ["Ga", 0.0, 0.0, 0.1033], ["Ga", 0.1667, 0.3333, 0.1033], ["Ga", 0.3333, 0.6667, 0.1033], ["Ga", 0.3333, 0.1667, 0.1033], ["Ga", 0.5, 0.5, 0.1033], ["Ga", 0.6667, 0.8333, 0.1033], ["Ga", 0.5, 0.0, 0.1033], ["Ga", 0.6667, 0.3333, 0.1033], ["Ga", 0.8333, 0.6667, 0.1033], ["Ga", 0.8333, 0.1667, 0.1033], ["N", 0.1667, 0.6667, 0.116], ["N", 0.3333, 1.0, 0.116], ["N", 0.1667, 0.1667, 0.116], ["N", 0.3333, 0.5, 0.116], ["N", 0.5, 0.8333, 0.116], ["N", 0.5, 0.3333, 0.116], ["N", 0.6667, 0.6667, 0.116], ["N", 0.8333, 1.0, 0.116], ["N", 0.6667, 0.1667, 0.116], ["N", 0.8333, 0.5, 0.116], ["N", 0.0, 0.8333, 0.116], ["N", 1.0, 0.3333, 0.116], ["Ga", 0.1667, 0.6667, 0.1549], ["Ga", 0.3333, 1.0, 0.1549], ["Ga", 0.1667, 0.1667, 0.1549], ["Ga", 0.3333, 0.5, 0.1549], ["Ga", 0.5, 0.8333, 0.1549], ["Ga", 0.5, 0.3333, 0.1549], ["Ga", 0.6667, 0.6667, 0.1549], ["Ga", 0.8333, 1.0, 0.1549], ["Ga", 0.6667, 0.1667, 0.1549], ["Ga", 0.8333, 0.5, 0.1549], ["Ga", 0.0, 0.8333, 0.1549], ["Ga", 1.0, 0.3333, 0.1549], ["N", 0.0, 0.5, 0.1676], ["N", 0.1667, 0.8333, 0.1676], ["N", 0.0, 0.0, 0.1676], ["N", 0.1667, 0.3333, 0.1676], ["N", 0.3333, 0.6667, 0.1676], ["N", 0.3333, 0.1667, 0.1676], ["N", 0.5, 0.5, 0.1676], ["N", 0.6667, 0.8333, 0.1676], ["N", 0.5, 0.0, 0.1676], ["N", 0.6667, 0.3333, 0.1676], ["N", 0.8333, 0.6667, 0.1676], ["N", 0.8333, 0.1667, 0.1676], ["Ga", 0.0, 0.5, 0.2066], ["Ga", 0.1667, 0.8333, 0.2066], ["Ga", 0.0, 0.0, 0.2066], ["Ga", 0.1667, 0.3333, 0.2066], ["Ga", 0.3333, 0.6667, 0.2066], ["Ga", 0.3333, 0.1667, 0.2066], ["Ga", 0.5, 0.5, 0.2066], ["Ga", 0.6667, 0.8333, 0.2066], ["Ga", 0.5, 0.0, 0.2066], ["Ga", 0.6667, 0.3333, 0.2066], ["Ga", 0.8333, 0.6667, 0.2066], ["Ga", 0.8333, 0.1667, 0.2066], ["N", 0.1667, 0.6667, 0.2193], ["N", 0.3333, 1.0, 0.2193], ["N", 0.1667, 0.1667, 0.2193], ["N", 0.3333, 0.5, 0.2193], ["N", 0.5, 0.8333, 0.2193], ["N", 0.5, 0.3333, 0.2193], ["N", 0.6667, 0.6667, 0.2193], ["N", 0.8333, 1.0, 0.2193], ["N", 0.6667, 0.1667, 0.2193], ["N", 0.8333, 0.5, 0.2193], ["N", 0.0, 0.8333, 0.2193], ["N", 1.0, 0.3333, 0.2193], ["H", 0.3333, 1.0, 0.2396], ["H", 0.1667, 0.1667, 0.2396], ["H", 0.3333, 0.5, 0.2396], ["H", 0.5, 0.8333, 0.2396], ["H", 0.6667, 0.6667, 0.2396], ["H", 0.6667, 0.1667, 0.2396], ["H", 0.8333, 0.5, 0.2396], ["H", 0.0, 0.8333, 0.2396], ["H", 1.0, 0.3333, 0.2396], ["Ba", 0.5216, 0.1003, 0.9421], ["Ga", 0.7887, 0.5912, 0.7717], ["O", 0.6729, 0.8477, 0.9648], ["Ga", 0.511, 0.8389, 0.6092], ["O", 0.8615, 0.0053, 0.6433], ["O", 0.1842, 0.4462, 0.8174], ["O", 0.0141, 0.385, 0.753], ["O", 0.9235, 0.1222, 0.8222], ["Ga", 0.1602, 0.6579, 0.6064], ["Ga", 0.563, 0.5359, 0.6624], ["O", 0.2878, 0.999, 0.644], ["O", 0.5582, 0.1971, 0.7169], ["O", 0.8528, 0.4726, 0.9133], ["O", 0.4832, 0.9823, 0.5957], ["O", 0.4944, 0.8505, 0.8494], ["O", 0.6742, 0.8623, 0.5938], ["Ba", 0.6815, 0.3574, 0.8739], ["O", 0.8113, 0.6413, 0.5971], ["O", 0.3362, 0.3115, 0.7867], ["O", 0.8205, 0.958, 0.9159], ["Ba", 0.3181, 0.7138, 0.7397], ["O", 0.4046, 0.8708, 0.702], ["O", 0.7417, 0.1209, 0.8695], ["Ga", 0.3109, 0.4011, 0.8904], ["Ga", 0.8304, 0.5018, 0.948], ["O", 0.9902, 0.8253, 0.6967], ["O", 0.6142, 0.4285, 0.6428], ["O", 0.4908, 0.0948, 0.889], ["O", 0.927, 0.3905, 0.8431], ["O", 0.3202, 0.5182, 0.9184], ["Ba", 0.2862, 0.2423, 0.8363], ["O", 0.5096, 0.4984, 0.6986], ["Ga", 0.5619, 0.9801, 0.8774], ["O", 0.335, 0.1397, 0.5923], ["Ga", 0.3119, 0.1405, 0.7752], ["Ba", 0.6108, 0.0829, 0.6806], ["O", 0.3969, 0.2915, 0.8869], ["O", 0.4253, 0.5522, 0.8667], ["O", 0.1304, 0.8024, 0.7464], ["O", 0.5397, 0.853, 0.6446], ["O", 0.2313, 0.2179, 0.681], ["Ba", 0.7201, 0.1955, 0.748], ["O", 0.6822, 0.1637, 0.8118], ["O", 0.0054, 0.5331, 0.9619], ["O", 0.1606, 0.3868, 0.9672], ["O", 0.942, 0.719, 0.7911], ["Ga", 0.3168, 0.4016, 0.689], ["O", 0.3368, 0.8668, 0.9736], ["Ba", 0.7775, 0.8674, 0.8047], ["Ga", 0.7025, 0.8701, 0.6604], ["Ga", 0.8219, 0.1964, 0.8358], ["O", 0.6864, 0.3362, 0.9628], ["O", 0.8561, 0.171, 0.5948], ["O", 0.7125, 0.7107, 0.6604], ["Ga", 0.6152, 0.2858, 0.8036], ["Ga", 0.1163, 0.4473, 0.851], ["O", 0.6414, 0.6198, 0.7715], ["O", 0.1977, 0.2416, 0.9261], ["Ba", 0.4494, 0.5679, 0.8081], ["Ga", 0.3039, 0.4031, 0.947], ["Ba", 0.2802, 0.2521, 0.6301], ["O", 0.8286, 0.1479, 0.9619], ["O", 0.4754, 0.4949, 0.9625], ["Ga", 0.3285, 0.9924, 0.61], ["Ga", 0.0535, 0.8806, 0.7688], ["O", 0.1994, 0.0154, 0.8622], ["O", 0.3414, 0.6873, 0.596], ["O", 0.1355, 0.3233, 0.8736], ["O", 0.4867, 0.4727, 0.5945], ["O", 0.8597, 0.8165, 0.8463], ["O", 0.0821, 0.6262, 0.6387], ["O", 0.2335, 0.1294, 0.743], ["O", 0.0715, 0.5922, 0.7058], ["Ba", 0.2866, 0.6754, 0.669], ["O", 0.333, 0.1527, 0.9653], ["Ba", 0.2074, 0.7222, 0.9271], ["Ga", 1.0, 0.6982, 0.719], ["O", 0.6801, 0.3429, 0.5941], ["Ba", 0.9485, 0.0322, 0.8739], ["Ba", 0.4228, 0.9375, 0.8092], ["O", 0.1973, 0.6243, 0.8678], ["Ba", 0.6192, 0.6892, 0.9249], ["O", 0.8131, 0.6489, 0.9605], ["Ba", 0.9868, 0.3245, 0.9258], ["Ba", 0.7227, 0.7427, 0.7213], ["Ba", 0.2818, 0.0164, 0.702], ["Ba", 0.9966, 0.0873, 0.7049], ["O", 0.2219, 0.4602, 0.7098], ["O", 0.4485, 0.7702, 0.7835], ["O", 0.7251, 0.9372, 0.6942], ["Ga", 0.3196, 0.0949, 0.8897], ["O", 0.4872, 0.1596, 0.7782], ["Ga", 0.1804, 0.0871, 0.9433], ["O", 0.9991, 0.0001, 0.5952], ["Ga", 0.3895, 0.6963, 0.872], ["Ga", 0.033, 0.4158, 0.7163], ["Ga", 0.6457, 0.4803, 0.6076], ["Ba", 0.0214, 0.5182, 0.7925], ["Ba", 0.0785, 0.2213, 0.7779], ["O", 0.0105, 0.0106, 0.9628], ["O", 0.185, 0.9885, 0.7957], ["Ba", 0.9756, 0.8005, 0.6403], ["O", 0.8916, 0.2553, 0.7025], ["O", 0.4675, 0.8251, 0.9013], ["Ga", 0.8367, 0.9918, 0.9506], ["O", 0.3777, 0.4941, 0.6555], ["O", 0.2303, 0.9884, 0.9201], ["O", 0.1775, 0.8261, 0.5937], ["O", 0.04, 0.4933, 0.5903], ["O", 0.8296, 0.5884, 0.7358], ["Ba", 0.5118, 0.3682, 0.7394], ["Ga", 0.8498, 0.0123, 0.6076], ["Ba", 0.8648, 0.3639, 0.627], ["O", 0.7521, 0.4125, 0.7809], ["O", 0.5519, 0.3428, 0.8306], ["O", 0.9306, 0.9416, 0.7595], ["Ba", 0.046, 0.7813, 0.8414]]}, "structure_after_r2scan": {"lattice_angstrom": [[9.567, 5.524, 0.0], [-9.567, 5.524, 0.0], [0.0, 0.0, 50.293]], "sites_fractional": [["Ga", 0.0026, 0.5002, 0.5564], ["Ga", 0.1686, 0.8361, 0.5567], ["Ga", 0.0019, 0.9997, 0.5593], ["Ga", 0.1652, 0.3342, 0.551], ["Ga", 0.3352, 0.6707, 0.5585], ["Ga", 0.3388, 0.168, 0.5574], ["Ga", 0.5018, 0.4997, 0.5584], ["Ga", 0.6714, 0.8364, 0.5574], ["Ga", 0.5008, 0.0024, 0.5577], ["Ga", 0.67, 0.3353, 0.56], ["Ga", 0.8346, 0.6668, 0.5607], ["Ga", 0.8348, 0.1683, 0.5583], ["N", 0.1706, 0.6698, 0.5446], ["N", 0.3352, 0.0005, 0.5441], ["N", 0.1688, 0.1676, 0.5454], ["N", 0.3343, 0.5031, 0.5457], ["N", 0.5023, 0.8347, 0.5454], ["N", 0.5037, 0.3345, 0.545], ["N", 0.6687, 0.6683, 0.5457], ["N", 0.8373, 0.0027, 0.545], ["N", 0.6681, 0.1685, 0.5459], ["N", 0.8361, 0.5021, 0.5456], ["N", 0.9997, 0.8331, 0.5459], ["N", 0.9985, 0.3321, 0.5435], ["Ga", 0.1675, 0.6674, 0.5061], ["Ga", 0.3338, 0.9998, 0.5059], ["Ga", 0.1666, 0.1645, 0.5059], ["Ga", 0.3357, 0.5025, 0.5059], ["Ga", 0.5006, 0.834, 0.5065], ["Ga", 0.5012, 0.3334, 0.5066], ["Ga", 0.6679, 0.6672, 0.5069], ["Ga", 0.834, 0.0005, 0.5065], ["Ga", 0.6667, 0.1675, 0.5069], ["Ga", 0.8328, 0.5006, 0.5069], ["Ga", 0.9988, 0.8324, 0.5069], ["Ga", 0.9978, 0.3328, 0.5051], ["N", 0.0, 0.5, 0.4935], ["N", 0.1667, 0.8333, 0.4935], ["N", 0.0, 0.0, 0.4935], ["N", 0.1667, 0.3333, 0.4935], ["N", 0.3333, 0.6667, 0.4935], ["N", 0.3333, 0.1667, 0.4935], ["N", 0.5, 0.5, 0.4935], ["N", 0.6667, 0.8333, 0.4935], ["N", 0.5, 0.0, 0.4935], ["N", 0.6667, 0.3333, 0.4935], ["N", 0.8333, 0.6667, 0.4935], ["N", 0.8333, 0.1667, 0.4935], ["Ga", 0.0, 0.5, 0.4546], ["Ga", 0.1667, 0.8333, 0.4546], ["Ga", 0.0, 0.0, 0.4546], ["Ga", 0.1667, 0.3333, 0.4546], ["Ga", 0.3333, 0.6667, 0.4546], ["Ga", 0.3333, 0.1667, 0.4546], ["Ga", 0.5, 0.5, 0.4546], ["Ga", 0.6667, 0.8333, 0.4546], ["Ga", 0.5, 0.0, 0.4546], ["Ga", 0.6667, 0.3333, 0.4546], ["Ga", 0.8333, 0.6667, 0.4546], ["Ga", 0.8333, 0.1667, 0.4546], ["N", 0.1667, 0.6667, 0.4419], ["N", 0.3333, 1.0, 0.4419], ["N", 0.1667, 0.1667, 0.4419], ["N", 0.3333, 0.5, 0.4419], ["N", 0.5, 0.8333, 0.4419], ["N", 0.5, 0.3333, 0.4419], ["N", 0.6667, 0.6667, 0.4419], ["N", 0.8333, 1.0, 0.4419], ["N", 0.6667, 0.1667, 0.4419], ["N", 0.8333, 0.5, 0.4419], ["N", 0.0, 0.8333, 0.4419], ["N", 1.0, 0.3333, 0.4419], ["Ga", 0.1667, 0.6667, 0.403], ["Ga", 0.3333, 1.0, 0.403], ["Ga", 0.1667, 0.1667, 0.403], ["Ga", 0.3333, 0.5, 0.403], ["Ga", 0.5, 0.8333, 0.403], ["Ga", 0.5, 0.3333, 0.403], ["Ga", 0.6667, 0.6667, 0.403], ["Ga", 0.8333, 1.0, 0.403], ["Ga", 0.6667, 0.1667, 0.403], ["Ga", 0.8333, 0.5, 0.403], ["Ga", 0.0, 0.8333, 0.403], ["Ga", 1.0, 0.3333, 0.403], ["N", 0.0, 0.5, 0.3902], ["N", 0.1667, 0.8333, 0.3902], ["N", 0.0, 0.0, 0.3902], ["N", 0.1667, 0.3333, 0.3902], ["N", 0.3333, 0.6667, 0.3902], ["N", 0.3333, 0.1667, 0.3902], ["N", 0.5, 0.5, 0.3902], ["N", 0.6667, 0.8333, 0.3902], ["N", 0.5, 0.0, 0.3902], ["N", 0.6667, 0.3333, 0.3902], ["N", 0.8333, 0.6667, 0.3902], ["N", 0.8333, 0.1667, 0.3902], ["Ga", 0.0, 0.5, 0.3513], ["Ga", 0.1667, 0.8333, 0.3513], ["Ga", 0.0, 0.0, 0.3513], ["Ga", 0.1667, 0.3333, 0.3513], ["Ga", 0.3333, 0.6667, 0.3513], ["Ga", 0.3333, 0.1667, 0.3513], ["Ga", 0.5, 0.5, 0.3513], ["Ga", 0.6667, 0.8333, 0.3513], ["Ga", 0.5, 0.0, 0.3513], ["Ga", 0.6667, 0.3333, 0.3513], ["Ga", 0.8333, 0.6667, 0.3513], ["Ga", 0.8333, 0.1667, 0.3513], ["N", 0.1667, 0.6667, 0.3386], ["N", 0.3333, 1.0, 0.3386], ["N", 0.1667, 0.1667, 0.3386], ["N", 0.3333, 0.5, 0.3386], ["N", 0.5, 0.8333, 0.3386], ["N", 0.5, 0.3333, 0.3386], ["N", 0.6667, 0.6667, 0.3386], ["N", 0.8333, 1.0, 0.3386], ["N", 0.6667, 0.1667, 0.3386], ["N", 0.8333, 0.5, 0.3386], ["N", 0.0, 0.8333, 0.3386], ["N", 1.0, 0.3333, 0.3386], ["H", 0.3333, 1.0, 0.3183], ["H", 0.1667, 0.1667, 0.3183], ["H", 0.3333, 0.5, 0.3183], ["H", 0.5, 0.8333, 0.3183], ["H", 0.6667, 0.6667, 0.3183], ["H", 0.6667, 0.1667, 0.3183], ["H", 0.8333, 0.5, 0.3183], ["H", 0.0, 0.8333, 0.3183], ["H", 1.0, 0.3333, 0.3183], ["Ga", 0.9978, 0.5004, 0.9979], ["Ga", 0.186, 0.838, 0.9998], ["Ga", 0.0042, 0.0007, 0.0001], ["Ga", 0.1606, 0.3389, 0.001], ["Ga", 0.3316, 0.6647, 0.0047], ["Ga", 0.3327, 0.1703, 0.0011], ["Ga", 0.4999, 0.4998, 0.9982], ["Ga", 0.668, 0.8316, 0.0006], ["Ga", 0.478, 0.981, 0.0021], ["Ga", 0.6662, 0.333, 0.9989], ["Ga", 0.8322, 0.6652, 0.9969], ["Ga", 0.8288, 0.163, 0.999], ["N", 0.1645, 0.6633, 0.0131], ["N", 0.3309, 0.0065, 0.0157], ["N", 0.1654, 0.1721, 0.0126], ["N", 0.3352, 0.5004, 0.0137], ["N", 0.5002, 0.8288, 0.0139], ["N", 0.5014, 0.3357, 0.0123], ["N", 0.6672, 0.6648, 0.0121], ["N", 0.8362, 0.9994, 0.0128], ["N", 0.6553, 0.1557, 0.0107], ["N", 0.8324, 0.5001, 0.0122], ["N", 0.0075, 0.8317, 0.0101], ["N", 0.9904, 0.3324, 0.0128], ["Ga", 0.1646, 0.6656, 0.052], ["Ga", 0.3327, 0.001, 0.0531], ["Ga", 0.1664, 0.1673, 0.0515], ["Ga", 0.3344, 0.4992, 0.0522], ["Ga", 0.5013, 0.8334, 0.0527], ["Ga", 0.5008, 0.3342, 0.0511], ["Ga", 0.6669, 0.6656, 0.0508], ["Ga", 0.8342, 0.0006, 0.0514], ["Ga", 0.6654, 0.1658, 0.0506], ["Ga", 0.8333, 0.5005, 0.0507], ["Ga", 0.0006, 0.8322, 0.0503], ["Ga", 0.9981, 0.3336, 0.0513], ["N", 0.0, 0.5, 0.0644], ["N", 0.1667, 0.8333, 0.0644], ["N", 0.0, 0.0, 0.0644], ["N", 0.1667, 0.3333, 0.0644], ["N", 0.3333, 0.6667, 0.0644], ["N", 0.3333, 0.1667, 0.0644], ["N", 0.5, 0.5, 0.0644], ["N", 0.6667, 0.8333, 0.0644], ["N", 0.5, 0.0, 0.0644], ["N", 0.6667, 0.3333, 0.0644], ["N", 0.8333, 0.6667, 0.0644], ["N", 0.8333, 0.1667, 0.0644], ["Ga", 0.0, 0.5, 0.1033], ["Ga", 0.1667, 0.8333, 0.1033], ["Ga", 0.0, 0.0, 0.1033], ["Ga", 0.1667, 0.3333, 0.1033], ["Ga", 0.3333, 0.6667, 0.1033], ["Ga", 0.3333, 0.1667, 0.1033], ["Ga", 0.5, 0.5, 0.1033], ["Ga", 0.6667, 0.8333, 0.1033], ["Ga", 0.5, 0.0, 0.1033], ["Ga", 0.6667, 0.3333, 0.1033], ["Ga", 0.8333, 0.6667, 0.1033], ["Ga", 0.8333, 0.1667, 0.1033], ["N", 0.1667, 0.6667, 0.116], ["N", 0.3333, 1.0, 0.116], ["N", 0.1667, 0.1667, 0.116], ["N", 0.3333, 0.5, 0.116], ["N", 0.5, 0.8333, 0.116], ["N", 0.5, 0.3333, 0.116], ["N", 0.6667, 0.6667, 0.116], ["N", 0.8333, 1.0, 0.116], ["N", 0.6667, 0.1667, 0.116], ["N", 0.8333, 0.5, 0.116], ["N", 0.0, 0.8333, 0.116], ["N", 1.0, 0.3333, 0.116], ["Ga", 0.1667, 0.6667, 0.1549], ["Ga", 0.3333, 1.0, 0.1549], ["Ga", 0.1667, 0.1667, 0.1549], ["Ga", 0.3333, 0.5, 0.1549], ["Ga", 0.5, 0.8333, 0.1549], ["Ga", 0.5, 0.3333, 0.1549], ["Ga", 0.6667, 0.6667, 0.1549], ["Ga", 0.8333, 1.0, 0.1549], ["Ga", 0.6667, 0.1667, 0.1549], ["Ga", 0.8333, 0.5, 0.1549], ["Ga", 0.0, 0.8333, 0.1549], ["Ga", 1.0, 0.3333, 0.1549], ["N", 0.0, 0.5, 0.1676], ["N", 0.1667, 0.8333, 0.1676], ["N", 0.0, 0.0, 0.1676], ["N", 0.1667, 0.3333, 0.1676], ["N", 0.3333, 0.6667, 0.1676], ["N", 0.3333, 0.1667, 0.1676], ["N", 0.5, 0.5, 0.1676], ["N", 0.6667, 0.8333, 0.1676], ["N", 0.5, 0.0, 0.1676], ["N", 0.6667, 0.3333, 0.1676], ["N", 0.8333, 0.6667, 0.1676], ["N", 0.8333, 0.1667, 0.1676], ["Ga", 0.0, 0.5, 0.2066], ["Ga", 0.1667, 0.8333, 0.2066], ["Ga", 0.0, 0.0, 0.2066], ["Ga", 0.1667, 0.3333, 0.2066], ["Ga", 0.3333, 0.6667, 0.2066], ["Ga", 0.3333, 0.1667, 0.2066], ["Ga", 0.5, 0.5, 0.2066], ["Ga", 0.6667, 0.8333, 0.2066], ["Ga", 0.5, 0.0, 0.2066], ["Ga", 0.6667, 0.3333, 0.2066], ["Ga", 0.8333, 0.6667, 0.2066], ["Ga", 0.8333, 0.1667, 0.2066], ["N", 0.1667, 0.6667, 0.2193], ["N", 0.3333, 1.0, 0.2193], ["N", 0.1667, 0.1667, 0.2193], ["N", 0.3333, 0.5, 0.2193], ["N", 0.5, 0.8333, 0.2193], ["N", 0.5, 0.3333, 0.2193], ["N", 0.6667, 0.6667, 0.2193], ["N", 0.8333, 1.0, 0.2193], ["N", 0.6667, 0.1667, 0.2193], ["N", 0.8333, 0.5, 0.2193], ["N", 0.0, 0.8333, 0.2193], ["N", 1.0, 0.3333, 0.2193], ["H", 0.3333, 1.0, 0.2396], ["H", 0.1667, 0.1667, 0.2396], ["H", 0.3333, 0.5, 0.2396], ["H", 0.5, 0.8333, 0.2396], ["H", 0.6667, 0.6667, 0.2396], ["H", 0.6667, 0.1667, 0.2396], ["H", 0.8333, 0.5, 0.2396], ["H", 0.0, 0.8333, 0.2396], ["H", 1.0, 0.3333, 0.2396], ["Ba", 0.511, 0.1039, 0.9408], ["Ga", 0.7777, 0.6153, 0.7727], ["O", 0.6702, 0.8477, 0.9647], ["Ga", 0.5128, 0.8481, 0.6093], ["O", 0.8685, 0.039, 0.6437], ["O", 0.153, 0.4407, 0.8174], ["O", 0.9925, 0.3938, 0.7462], ["O", 0.9186, 0.125, 0.8232], ["Ga", 0.1597, 0.6629, 0.6067], ["Ga", 0.5658, 0.5771, 0.6616], ["O", 0.3058, 0.998, 0.6452], ["O", 0.5526, 0.2425, 0.7131], ["O", 0.846, 0.4719, 0.9131], ["O", 0.4834, 0.9889, 0.5949], ["O", 0.4674, 0.846, 0.8467], ["O", 0.6758, 0.8706, 0.5941], ["Ba", 0.6723, 0.3518, 0.8727], ["O", 0.8181, 0.6539, 0.5971], ["O", 0.3296, 0.3402, 0.7866], ["O", 0.8103, 0.9639, 0.9158], ["Ba", 0.296, 0.738, 0.7377], ["O", 0.4076, 0.9172, 0.7035], ["O", 0.7211, 0.1137, 0.8659], ["Ga", 0.2993, 0.4046, 0.8888], ["Ga", 0.8259, 0.5026, 0.9477], ["O", 0.9803, 0.8631, 0.6966], ["O", 0.6061, 0.4548, 0.6436], ["O", 0.4781, 0.0919, 0.8886], ["O", 0.9028, 0.3881, 0.8437], ["O", 0.3211, 0.5212, 0.9175], ["Ba", 0.2729, 0.2463, 0.8345], ["O", 0.5078, 0.5484, 0.6977], ["Ga", 0.5441, 0.9759, 0.8749], ["O", 0.3291, 0.1428, 0.5929], ["Ga", 0.3078, 0.1744, 0.7729], ["Ba", 0.5911, 0.1162, 0.6765], ["O", 0.3772, 0.2881, 0.8856], ["O", 0.4032, 0.5498, 0.8637], ["O", 0.1194, 0.8365, 0.7457], ["O", 0.5459, 0.8828, 0.6442], ["O", 0.2397, 0.2607, 0.6786], ["Ba", 0.7075, 0.2253, 0.7436], ["O", 0.6836, 0.1697, 0.8056], ["O", 0.0008, 0.5343, 0.9618], ["O", 0.1659, 0.4026, 0.9675], ["O", 0.9345, 0.7386, 0.7928], ["Ga", 0.3174, 0.4455, 0.6861], ["O", 0.3358, 0.8669, 0.9732], ["Ba", 0.7715, 0.8683, 0.8095], ["Ga", 0.708, 0.9051, 0.661], ["Ga", 0.8089, 0.1978, 0.8329], ["O", 0.6828, 0.336, 0.9626], ["O", 0.8565, 0.1798, 0.5943], ["O", 0.7195, 0.7468, 0.6581], ["Ga", 0.6098, 0.2904, 0.8009], ["Ga", 0.091, 0.4441, 0.8512], ["O", 0.6332, 0.6504, 0.7737], ["O", 0.1862, 0.2419, 0.9274], ["Ba", 0.4105, 0.5905, 0.8067], ["Ga", 0.302, 0.4069, 0.9463], ["Ba", 0.3148, 0.2937, 0.6294], ["O", 0.8312, 0.1515, 0.9624], ["O", 0.4735, 0.4951, 0.9621], ["Ga", 0.33, 0.9985, 0.6102], ["Ga", 0.0417, 0.9011, 0.7706], ["O", 0.1936, 0.0082, 0.8596], ["O", 0.3431, 0.6951, 0.5964], ["O", 0.118, 0.3273, 0.8747], ["O", 0.4957, 0.4858, 0.5941], ["O", 0.8451, 0.8105, 0.8513], ["O", 0.0789, 0.636, 0.6386], ["O", 0.2299, 0.1764, 0.7412], ["O", 0.0651, 0.6347, 0.7049], ["Ba", 0.2939, 0.7279, 0.6687], ["O", 0.3256, 0.1471, 0.9652], ["Ba", 0.2027, 0.7256, 0.9261], ["Ga", 0.9878, 0.7343, 0.7186], ["O", 0.6835, 0.3526, 0.5961], ["Ba", 0.943, 0.0408, 0.8742], ["Ba", 0.3888, 0.9607, 0.8102], ["O", 0.1758, 0.6211, 0.8691], ["Ba", 0.6155, 0.6955, 0.9235], ["O", 0.8105, 0.6499, 0.9606], ["Ba", 0.9846, 0.3293, 0.9261], ["Ba", 0.7259, 0.7905, 0.7237], ["Ba", 0.2732, 0.0514, 0.7033], ["Ba", 0.9946, 0.1399, 0.6982], ["O", 0.2127, 0.4997, 0.7048], ["O", 0.3086, 0.7355, 0.7871], ["O", 0.722, 0.9762, 0.6941], ["Ga", 0.3076, 0.0928, 0.8877], ["O", 0.4776, 0.1782, 0.7745], ["Ga", 0.1737, 0.087, 0.943], ["O", 0.9927, 0.999, 0.5955], ["Ga", 0.3694, 0.6943, 0.8702], ["Ga", 0.0222, 0.4512, 0.7103], ["Ga", 0.655, 0.496, 0.6085], ["Ba", 0.0335, 0.5474, 0.7878], ["Ba", 0.0585, 0.231, 0.7764], ["O", 0.0041, 0.0064, 0.9627], ["O", 0.1805, 0.0252, 0.7941], ["Ba", 0.9767, 0.8166, 0.6405], ["O", 0.8958, 0.3111, 0.689], ["O", 0.4563, 0.8225, 0.8991], ["Ga", 0.8326, 0.9935, 0.9505], ["O", 0.3826, 0.5373, 0.6528], ["O", 0.2202, 0.9894, 0.9188], ["O", 0.1783, 0.8316, 0.5938], ["O", 0.0467, 0.4954, 0.591], ["O", 0.8196, 0.6231, 0.7364], ["Ba", 0.5067, 0.4084, 0.7376], ["Ga", 0.8513, 0.0237, 0.6079], ["Ba", 0.88, 0.3693, 0.6309], ["O", 0.7424, 0.4361, 0.7806], ["O", 0.5287, 0.3025, 0.8306], ["O", 0.9159, 0.9588, 0.7622], ["Ba", 0.0233, 0.7612, 0.8453]]}, "definitions": "The barrier for holes is the channel's valence edge less the insulator's, and that for electrons is the insulator's conduction edge less the channel's. By our own rule, the glass's valence edge passes over one filled level for every 20 anions, which in oxides usually puts it 0.2 to 0.7 eV under the highest, and with nitrogen can put it further. Its conduction edge passes over up to as many empty levels that are spread over fewer than ten atoms.", "run_times": ["r²SCAN and HSE06 on the channel's crystal (4 atoms): 11 s on 16 vCPUs (Intel Xeon).", "melt, quench and vibrations of the glass with PET-MAD, 6 runs (108 atoms): 1,733 to 1,853 s each on 4 vCPUs (AMD EPYC).", "r²SCAN relaxation of the glass in the DFT code, 6 runs (108 atoms): 305 to 753 s each on 16 vCPUs (AMD EPYC, Intel Xeon).", "levels of the glass in the DFT code, once with HSE06 and twice with dielectric-dependent PBE0, 6 runs (108 atoms): 420 to 962 s each on 16 vCPUs (AMD EPYC, Intel Xeon).", "melt and quench of the insulator on the channel with PET-MAD, 10 runs (285 atoms): 1,143 to 1,319 s each on 16 vCPUs (AMD EPYC).", "r²SCAN relaxation of the stack in the DFT code, 10 runs (375 atoms): 440 to 1,675 s each on 16 vCPUs (Intel Xeon)."]}